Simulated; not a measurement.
{"formula": "V2S3", "space_group": "P-1", "property": "Bader charges", "method": {"name": "r²SCAN, with Bader's analysis of the density", "program": "our DFT code", "known_error": "In our tests on over 100 crystals, our DFT code's and VASP's mean charges of an element differed by 0.01 e in the median, and by about 0.3 e at most, in perchlorates, where our DFT code's match a calculation with all the electrons."}, "notes": ["A Bader charge is not an oxidation state: in a salt it's usually smaller, and in an alloy it also counts how the atoms share the space.", "Our own script averages the atoms' charges, and gives any maximum of the density on a bond between two like atoms of a non-metal or metalloid to those atoms.", "Electrons between the atoms, as in an electride, count as an atom's unless the density has a maximum there.", "The remaining notes are on the crystal's structure and ground state.", "Without a U, r²SCAN can turn an insulating sulfide or selenide with moments into a metal, as r²SCAN did GaV₄S₈ in our tests, though most such metals had no gap in HSE06 either.", "r²SCAN can give a metal moments that are too large, or that the real one lacks, and can choose the wrong order.", "r²SCAN's large moments on V made several metals' volumes over 5% too large in our tests."], "structure": {"cell": {"a": 5.798, "b": 5.912, "c": 6.598, "alpha": 64.79, "beta": 64.59, "gamma": 61.47}, "sites": [["V", "1a", 0, 0, 0], ["V", "1h", 0.5, 0.5, 0.5], ["V", "2i", 0.1763, 0.1893, 0.4833], ["S", "2i", 0.0875, 0.4107, 0.7523], ["S", "2i", 0.2372, 0.9107, 0.2653], ["S", "2i", 0.4064, 0.7589, 0.7469]], "relaxed_in": "r²SCAN", "starting_structure": "a calculated one from the Alexandria database"}, "values": {"mean_charges_e": {"V": 1.51, "S": -1.01}, "mean_basin_volumes_Å3": {"V": 9.4, "S": 22.4}}, "ground_state": {"method": "r²SCAN", "program": "our DFT code", "energy_above_hull_meV_per_atom": 19, "magnetic_order": "antiferromagnetic"}, "notes_on_the_results": {"notes": ["The remaining notes are on the crystal's structure and ground state.", "The crystal's relaxation began in space group P1 with 10 atoms in the primitive cell, and ended within 0.03 Å of the higher symmetry of space group P-1."]}, "run_times": {"this_property": ["Our DFT code, r²SCAN single point with Bader charges (20 atoms, 320 k-points, spin-polarised): 3.8 min on 16 vCPUs (AMD EPYC)."]}}